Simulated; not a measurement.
{"formula": "C4H2N2NiO5S", "space_group": "P2_1", "property": "altermagnetism and spin splitting", "method": {"name": "r²SCAN+rVV10", "program": "dft", "known_error": "Its classing of a given order agreed with a second analysis for all 137 antiferromagnets in our tests, and r²SCAN overstated the largest splitting by 40% in the one metal that we set against photoemission (Yang et al., arXiv:2405.12575)."}, "notes": ["These values belong to the calculated collinear order, which may well not be the real one, and another order would have others.", "The remaining notes are on the crystal's structure and ground state.", "Without a U, the gap in r²SCAN+rVV10 of a compound with moments on an open d shell can be several times too narrow.", "r²SCAN+rVV10 can choose the wrong magnetic order, or give one to a crystal that really has none."], "caution": "Some of these results are doubtful; see the notes after them.", "values": {"is_altermagnet": true, "largest_spin_moment_within_a_sphere_μB": 1.65, "wave_type": "d", "mean_splitting_in_the_top_1_eV_of_filled_states_eV": 0.016, "mean_splitting_in_the_bottom_1_eV_of_empty_states_eV": 0.006, "largest_splitting_in_those_filled_states_eV": 0.1, "is_clearly_below_other_sorts_of_order": false, "best_other_order_less_best_altermagnet_meV_per_magnetic_atom": 0.1}, "structure": {"cell": {"a": 7.037, "b": 7.018, "c": 12.971, "beta": 91.44}, "sites": [["Ni", "2a", 0.2054, 0, 0.3191], ["Ni", "2a", 0.2795, 0.996, 0.8201], ["C", "2a", 0.0917, 0.6901, 0.192], ["C", "2a", 0.1904, 0.824, 0.121], ["C", "2a", 0.2026, 0.6588, 0.9352], ["C", "2a", 0.228, 0.8133, 0.0146], ["C", "2a", 0.4029, 0.9243, 0.5103], ["C", "2a", 0.4195, 0.9302, 0.6191], ["C", "2a", 0.4235, 0.3703, 0.3064], ["C", "2a", 0.451, 0.407, 0.5717], ["O", "2a", -0.0052, 0.5601, 0.152], ["O", "2a", 0.0646, 0.5866, 0.6718], ["O", "2a", 0.1064, 0.7304, 0.2868], ["O", "2a", 0.1745, 0.4916, 0.9601], ["O", "2a", 0.2212, 0.717, 0.8425], ["O", "2a", 0.2806, 0.3913, 0.5481], ["O", "2a", 0.289, 0.2762, 0.3404], ["O", "2a", 0.3585, 0.2721, 0.8295], ["O", "2a", 0.4491, 0.4145, 0.2134], ["O", "2a", 0.4811, 0.9189, 0.3361], ["N", "2a", 0.2259, 0.9624, 0.4771], ["N", "2a", 0.2351, 0.993, 0.1613], ["N", "2a", 0.257, 0.9816, 0.6621], ["N", "2a", 0.3002, 0.9752, 0.9798], ["H", "2a", 0.1276, 0.6221, 0.7379], ["H", "2a", 0.1477, 0.4957, 0.6359], ["H", "2a", 0.2751, 0.3586, 0.8681], ["H", "2a", 0.4024, 0.3366, 0.767], ["S", "2a", 0.0916, 0.0106, 0.5734], ["S", "2a", 0.3179, 0.1317, 0.0719]], "relaxed_in": "r²SCAN+rVV10", "starting_structure": "a measured one from the Crystallography Open Database"}, "ground_state": {"method": "r²SCAN+rVV10", "program": "dft", "energy_above_hull_meV_per_atom": 178, "magnetic_order": "antiferromagnetic"}, "notes_on_the_results": {"notes": ["In the calculated order, spins are parallel out to 5.41 Å, and opposed in all of the Ni1–Ni2 pairs at 6.51 Å and in all of the Ni2–Ni2 pairs at 6.56 Å. An element's sites are numbered as they come in the structure. The real crystal's pattern can be another.", "It is an altermagnet, of d-wave type. No translation or inversion takes one spin's atoms to the other's, but a twofold screw rotation does. So the two spins' bands are split, with a sign that changes across two surfaces through Γ. Of the orders that were searched, the best that isn't an altermagnet lies within 0.5 meV per Ni of it, which is too close to rank. That compares the best order of each sort on the structure and k-points of the search's rougher runs, and so leaves out what each gains by relaxing. An order that alternates from cell to cell is no altermagnet. For each of the 7 distinct ways to double the cell, the one that is most like this order was also run, with no atom moved from this order's own relaxed structure. The lowest of those, which alternates across the (010) planes, lies within 0.5 meV per Ni of it, which is too close to rank. The energy that is given for the best other order counts the lowest of the doubled cells too.", "The splittings leave out spin–orbit coupling, and are between each band and the same band of the other spin at its k-point. A mean splitting is over a mesh of 251 k-points that is skewed to keep off the planes where symmetry allows no splitting. The largest splitting found in the top 1 eV of the filled states is 0.10 eV, between −1.06 and −0.95 eV from the valence top, at a point near k = (0.31, 0.23, −0.02). Bands are paired in order of energy, which understates a splitting where they cross. Here k is in the reciprocal axes of the conventional cell."]}, "run_times": {"this_property": ["r²SCAN+rVV10 single point with band energies (60 atoms, 64 k-points, bands at 125 k-points, spin-polarised): 3.1 min on 16 vCPUs (AMD EPYC).", "r²SCAN+rVV10 single point, 8 runs (spin-polarised): from 37 s (60 atoms, 32 k-points) to 67 s (120 atoms, 16 k-points) on 16 vCPUs (AMD EPYC), summing to 7.4 min.", "Together these used 2.8 vCPU-hours."]}}